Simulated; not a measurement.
{"formula": "Sc4ZrCo5", "space_group": "P4/mmm", "property": "electric field gradients and quadrupole couplings", "method": {"name": "r²SCAN", "program": "dft", "known_error": "In our tests on 74 crystals, none a known magnet or with a U, 83 quadrupole couplings lay typically 10% from the measured ones, but small ones can be far off, and in four salts with nearly degenerate d orbitals Fe's Mössbauer splittings were mostly 1.6 to 3 times too large."}, "notes": ["The gradients are for atoms at rest. Vzz is the tensor's principal value of largest size. A coupling is the size of eQVzz/h, for the isotope's tabulated quadrupole moment Q (Stone, IAEA, INDC(NDS)-0833, 2021). A site's number counts its element's sites in the structure's order.", "The gradients are those of the magnetic state, whose order, uneven filling of the orbitals or slight distortion can give a site a gradient or an asymmetry that the structure's symmetry forbids. Where it makes a site's atoms differ, the largest is given. An NQR line leaves out the hyperfine field of that order, which would split it.", "The remaining notes are on the crystal's structure and ground state.", "r²SCAN puts the magnetic metals Cr, Fe and Co too low in energy beside many of their compounds, so one that has been made can seem unstable, most of all where that element is among its competing phases.", "r²SCAN can give a metal moments that are too large, or that the real one lacks, and can choose the wrong order."], "caution": "Some of these results are doubtful; see the notes after them.", "structure": {"cell": {"a": 3.157, "c": 15.773}, "sites": [["Sc", "2g", 0, 0, 0.2032], ["Sc", "2g", 0, 0, 0.401], ["Zr", "1a", 0, 0, 0], ["Co", "1d", 0.5, 0.5, 0.5], ["Co", "2h", 0.5, 0.5, 0.0976], ["Co", "2h", 0.5, 0.5, 0.3002]], "relaxed_in": "r²SCAN", "starting_structure": "a calculated one from the Alexandria database"}, "values": {"sites": {"Sc1": {"Vzz_1e21_V_per_m2": -0.11, "asymmetry": 0.0, "Vzz_axis": "along c", "isotope": "45Sc", "quadrupole_coupling_size_MHz": 0.61, "highest_NQR_line_MHz": 0.131}, "Sc2": {"Vzz_1e21_V_per_m2": 0.0}, "Zr": {"Vzz_1e21_V_per_m2": 0.81, "asymmetry": 0.0, "isotope": "91Zr", "quadrupole_coupling_size_MHz": 3.45, "highest_NQR_line_MHz": 1.04}, "Co1": {"Vzz_1e21_V_per_m2": -0.06, "asymmetry": 0.0, "isotope": "59Co", "quadrupole_coupling_size_MHz": 0.586, "highest_NQR_line_MHz": 0.125}, "Co2": {"Vzz_1e21_V_per_m2": -0.51, "asymmetry": 0.0, "isotope": "59Co", "quadrupole_coupling_size_MHz": 5.15, "highest_NQR_line_MHz": 1.1}, "Co3": {"Vzz_1e21_V_per_m2": 0.04}}}, "ground_state": {"method": "r²SCAN", "program": "dft", "energy_above_hull_meV_per_atom": 9, "magnetic_order": "ferromagnetic"}, "notes_on_the_results": {"notes": ["At Sc1, a coarser mesh of k-points changes the gradient by 17%.", "At Sc2, Vzz is under 0.005 in size, and is counted as zero.", "At Zr, Co1, Co2 and Co3, a coarser mesh of k-points may change the gradient by up to a quarter, or by 0.04 × 10²¹ V/m² where it is small.", "At Co3 the asymmetry comes out as 0.00, and 59Co's coupling and highest NQR line as 0.363 and 0.078 MHz. Only Vzz is given as a value, and it shows only that the gradient is near zero, since in a metal so small a one may be mostly the k-mesh's noise."]}, "run_times": {"this_property": ["r²SCAN single point with electric field gradients, 2 runs (10 atoms, spin-polarised): 49 s (1,176 k-points) and 1.9 min (2,592 k-points) on 16 vCPUs (AMD EPYC)."]}}